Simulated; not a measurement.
{"formula": "LaInO3", "space_group": "Pnma", "property": "relaxed structure and ground state", "method": {"name": "PBEsol", "program": "VASP 6.6.1", "in_general": "The crystal is relaxed with density functional theory in VASP, a plane-wave PAW code, using PBEsol, a GGA functional, with spin. DFT starts from a learned potential's guess (PET-MAD or PET-OMat) where that lies near the starting structure, and from the starting structure too where the guess goes far. A few collinear magnetic orders are tried wherever a moment survives, and the relaxation keeps the starting symmetry unless such an order lowers it. All this is at 0 K, for perfectly ordered crystals, without zero-point energy, spin–orbit coupling, a Hubbard U or long-range dispersion forces. VASP gives the energies, forces and stresses, and our own optimiser moves the atoms and the cell, with the stress corrected for the finite cutoff."}, "structure": {"cell": {"a": 5.941, "b": 8.212, "c": 5.698}, "sites": [["La", "4c", 0.0565, 0.25, 0.4827], ["In", "4a", 0, 0, 0], ["O", "4c", 0.4519, 0.25, 0.6177], ["O", "8d", 0.1977, 0.5622, 0.695]], "relaxed_in": "PBEsol", "starting_structure": "a measured one from the Crystallography Open Database", "before_relaxation": {"space_group": "Pnma", "cell": {"a": 5.94, "b": 8.216, "c": 5.723}, "sites": [["La", "4c", 0.0551, 0.25, 0.4831], ["In", "4a", 0, 0, 0], ["O", "4c", 0.471, 0.25, 0.615], ["O", "8d", 0.209, 0.5623, 0.692]]}}, "values": {"volume_Å3_per_atom": 13.9, "density_g_per_cm3": 7.21, "formation_energy_eV_per_atom": -2.583, "band_gap_eV": 2.89, "least_direct_gap_eV": 2.89, "magnetic_order": "none"}, "measured": ["Measured at 295 K: a = 5.940 Å, b = 8.216 Å and c = 5.723 Å (Park et al., Acta Crystallographica C, 2003; COD 2013696). The relaxed volume is 0.5% smaller. In the measured cell, the relaxed fractional coordinates put every atom within 0.12 Å of its measured place."], "notes_on_the_results": {"notes": ["Relaxed LaInO₃: space group Pnma, 20 atoms in the primitive cell, 13.90 Å³ per atom, 7.21 g/cm³", "Neighbours: La has 8 O at 2.36 to 2.96 Å [1 more O at 3.48 Å]. In has 6 O (2 at 2.16, 2 at 2.17 and 2 at 2.18 Å) [InO₆ octahedron]. O1 has 2 In at 2.18 Å and 2 La at 2.36 and 2.47 Å. O2 has 2 In at 2.16 and 2.17 Å and 3 La (1 at 2.38, 1 at 2.68 and 1 at 2.96 Å). The shortest La–In distance is 3.34 Å and La–La 3.98 Å.", "Formation energy: −2.583 eV per atom, from double hcp La (space group P6_3/mmc), tetragonal In (space group I4/mmm) and O₂ molecules.", "Magnetism: no moments survive from a start with parallel spins.", "Band gap (PBEsol): 2.89 eV, direct, at Γ."]}, "run_times": {"this_calculation": ["VASP, PBEsol single point, 2 runs (20 atoms): 2.1 min (24 k-points, spin-polarised, light settings) and 3.3 min (72 k-points) on 32 vCPUs (AMD EPYC).", "The learned potential PET-OMat, finite-difference Hessian to precondition DFT's relaxation (20 atoms): 11 s on 4 vCPUs (AMD EPYC).", "VASP, PBEsol relaxation (20 atoms, 24 k-points, 3 steps): 3.3 min on 32 vCPUs (AMD EPYC).", "VASP, PBEsol single point with band energies (20 atoms, 36 k-points, bands at 76 k-points): 5.8 min on 32 vCPUs (Intel Xeon).", "Together these used 7.8 vCPU-hours."]}}